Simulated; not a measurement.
{"formula": "C16H6CuN8", "space_group": "P-1", "property": "relaxed structure and formation energy", "method": {"name": "r²SCAN+rVV10", "program": "dft", "known_error": "On molecular and organic crystals with hydrogen in our tests, none with a Hubbard U, it put 14 formation energies 0.1 eV per atom below their measured enthalpies, and made volumes 5% too small, on average. Its competing phases and elements may have used any of our builds. Put on one zero, their energies agreed within 0.13 meV per atom in nine of ten, but about one magnetic run in fifty ended in another state."}, "notes": ["The hull is built from a list of measured and predicted phases of these elements, in the same method. Most of those were relaxed by a learned potential and then loosely by DFT, which in a few left the potential's cell as it was.", "In our tests the cohesive energies of 22 transition metals missed by 0.4 eV per atom on average, and a compound carries its elements' errors in proportion.", "An organic compound can lie far above the hull and still keep, since its bonds change only over high barriers.", "The groups are judged by their atoms' distances, and leave out bonds to metals.", "A label such as C1 counts that element's sites, in the structure's order.", "The formation energy is relative to fcc Cu, graphite, N₂ molecules and H₂ molecules.", "Our list of phases has no other structure of this formula, so none was compared."], "caution": "Some of these results are doubtful; see the notes after them.", "values": {"formation_energy_eV_per_atom": 0.34, "energy_above_hull_meV_per_atom": 455, "cohesive_energy_eV_per_atom": 5.46, "band_gap_eV": 0.0, "states_at_fermi_level_per_eV_per_atom": 0.09, "unenhanced_sommerfeld_coefficient_mJ_per_K2_per_mol_of_atoms": 0.2, "density_g_per_cm3": 1.65, "volume_Å3_per_atom": 12.1, "magnetic_order": "none", "covalent_groups_of_non_metals_per_formula_unit": {"C12N6": 1, "C2H3N": 2}, "dimensions_of_bonding": 1, "is_polar": false, "nearest_neighbours_Å": {"C–H": 1.09, "C–N": 1.15, "C–C": 1.38, "Cu–N": 1.92}, "neighbours": {"Cu": "4 N at 1.92 to 1.95 Å [CuN₄ tetrahedron, angles 103 to 114°]", "C1, C4, C6, C7, C8 and C12": "3 C at 1.38 to 1.41 Å", "C2, C5, C9, C10, C11, C13, C14 and C15": "1 N at 1.15 to 1.16 Å and 1 C at 1.40 to 1.44 Å (N–C–C 175 to 179°)", "C3 and C16": "3 H at 1.09 Å and 1 C at 1.44 Å", "N1, N2, N5 and N7": "1 C at 1.15 to 1.16 Å and 1 Cu at 1.92 to 1.95 Å (C–N–Cu 162 to 172°)", "N3, N4, N6 and N8": "1 C at 1.16 Å", "H1, H2, H3, H4, H5 and H6": "1 C at 1.09 Å"}, "lowest_mixture_of_other_formulas": [{"formula": "C3H6N6", "space_group": "P2_1/c", "share_of_atoms": 0.484, "formation_energy_eV_per_atom": -0.23}, {"formula": "C", "share_of_atoms": 0.419}, {"formula": "N2", "space_group": "P4_2/mnm", "share_of_atoms": 0.065, "formation_energy_eV_per_atom": -0.047, "structure_is_from": "the Materials Project"}, {"formula": "Cu", "share_of_atoms": 0.032}], "energy_above_that_mixture_meV_per_atom": 455}, "structure": {"cell": {"a": 8.683, "b": 9.737, "c": 10.442, "alpha": 72.9, "beta": 89.74, "gamma": 64}, "sites": [["Cu", "2i", 0.2378, 0.393, 0.2396], ["C", "2i", 0.0155, 0.1968, 0.4387], ["C", "2i", 0.0595, 0.3535, 0.6716], ["C", "2i", 0.099, 0.1321, 0.0015], ["C", "2i", 0.1346, 0.1703, 0.5431], ["C", "2i", 0.1301, 0.2263, 0.0719], ["C", "2i", 0.1465, 0.7132, 0.6384], ["C", "2i", 0.1768, 0.0618, 0.4715], ["C", "2i", 0.1794, 0.2165, 0.6442], ["C", "2i", 0.1884, 0.7682, 0.7373], ["C", "2i", 0.2489, 0.8638, 0.3561], ["C", "2i", 0.268, 0.569, 0.6193], ["C", "2i", 0.2947, 0.9189, 0.4535], ["C", "2i", 0.3411, 0.12, 0.7275], ["C", "2i", 0.4176, 0.5977, 0.1058], ["C", "2i", 0.4548, 0.8296, 0.5374], ["C", "2i", 0.4899, 0.3085, 0.9333], ["N", "2i", 0.0417, 0.5343, 0.3042], ["N", "2i", 0.1583, 0.2984, 0.1303], ["N", "2i", 0.199, 0.8233, 0.2784], ["N", "2i", 0.2172, 0.8217, 0.8145], ["N", "2i", 0.3434, 0.5227, 0.1384], ["N", "2i", 0.3666, 0.4499, 0.6035], ["N", "2i", 0.4173, 0.2377, 0.3875], ["N", "2i", 0.4724, 0.0389, 0.7984], ["H", "2i", -0.0139, 0.2084, 0.9233], ["H", "2i", 0.0764, 0.039, 0.0747], ["H", "2i", 0.2134, 0.0731, 0.9564], ["H", "2i", 0.3509, 0.3888, 0.9161], ["H", "2i", 0.4703, 0.7627, 0.9595], ["H", "2i", 0.482, 0.7715, 0.1274]], "relaxed_in": "r²SCAN+rVV10", "before_relaxation": {"source": "a measured one from the Crystallography Open Database", "space_group": "P-1", "cell": {"a": 8.792, "b": 9.881, "c": 10.766, "alpha": 72.87, "beta": 89.82, "gamma": 64.17}, "sites": [["Cu", "2i", 0.2381, 0.3916, 0.2446], ["C", "2i", 0.0145, 0.1958, 0.4409], ["C", "2i", 0.0542, 0.3536, 0.6664], ["C", "2i", 0.0976, 0.1409, 0.0039], ["C", "2i", 0.1323, 0.1704, 0.5433], ["C", "2i", 0.1317, 0.2284, 0.0791], ["C", "2i", 0.1449, 0.7169, 0.6333], ["C", "2i", 0.1754, 0.0617, 0.4731], ["C", "2i", 0.175, 0.2154, 0.6407], ["C", "2i", 0.1871, 0.7687, 0.7325], ["C", "2i", 0.2459, 0.8703, 0.3566], ["C", "2i", 0.2652, 0.5716, 0.6164], ["C", "2i", 0.2894, 0.9229, 0.4552], ["C", "2i", 0.3361, 0.1211, 0.7237], ["C", "2i", 0.4134, 0.6007, 0.107], ["C", "2i", 0.4506, 0.832, 0.537], ["C", "2i", 0.4969, 0.3034, 0.9356], ["N", "2i", 0.0448, 0.5381, 0.3105], ["N", "2i", 0.1609, 0.2942, 0.1388], ["N", "2i", 0.2003, 0.8328, 0.2783], ["N", "2i", 0.217, 0.8164, 0.8096], ["N", "2i", 0.3444, 0.5256, 0.1413], ["N", "2i", 0.3611, 0.454, 0.6034], ["N", "2i", 0.424, 0.2369, 0.3921], ["N", "2i", 0.4636, 0.044, 0.7926], ["H", "2i", 0.003, 0.212, 0.931], ["H", "2i", 0.07, 0.063, 0.063], ["H", "2i", 0.193, 0.097, 0.966], ["H", "2i", 0.387, 0.368, 0.926], ["H", "2i", 0.458, 0.767, 0.976], ["H", "2i", 0.481, 0.762, 0.113]]}}, "measured": ["Measured at 123 K: a = 8.792 Å, b = 9.881 Å, c = 10.766 Å, α = 72.87°, β = 89.82° and γ = 64.17° (Inorganic Chemistry, 2011; COD 4325667). The relaxed volume is 5.7% smaller. In the measured cell, the relaxed fractional coordinates put every atom but H within 0.10 Å of its measured place, and every H within 0.30 Å. A measured place of H is often rough, above all where it was found with X-rays, which hardly see H and put it too near the atom that it is bonded to."], "notes_on_the_results": {"notes": ["DFT reaches this structure both by itself and after a learned potential has taken the relaxation's first steps. No distortion of lower symmetry was looked for, except any that an order of spins or orbitals brings, so the crystal may be unstable against one.", "The states at the Fermi level are averaged over about 0.1 eV. Its bands overlap so little that this average may be what gives it most of them, so they and the Sommerfeld coefficient are only rough.", "Its volume ends 6% smaller than in the measured structure from which it began. The calculation leaves out thermal and zero-point expansion.", "The strongest bonds, judged by their lengths, form chains, and the shortest contact between those is N–H at 2.35 Å. Between atoms other than H it is C–C at 3.06 Å.", "No lower state came from starting with parallel or opposed spins.", "It has no gap, as the valence and conduction bands overlap, by at least 0.03 eV.", "Its bands, in r²SCAN+rVV10, touch or overlap only slightly, and that functional can close a real gap."]}, "run_times": {"relaxation_and_ground_state": ["The learned potential PET-MAD, first guess at the structure, which DFT may not use (62 atoms): 40 s on 4 vCPUs (AMD EPYC).", "r²SCAN+rVV10 single point, 14 runs: from 17 s (62 atoms, 48 k-points, light settings) to 70 s (62 atoms, 48 k-points, spin-polarised, light settings) on 16 vCPUs (AMD EPYC), summing to 9.6 min.", "r²SCAN+rVV10 relaxation, 6 runs (62 atoms): from 25 s (3×3×3 k-mesh, 5 steps) to 4.9 min (36 k-points, spin-polarised, 20 steps) on 16 vCPUs (AMD EPYC), summing to 14 min.", "r²SCAN+rVV10 single point with band energies, 2 runs (62 atoms, 64 k-points): 32 s (bands at 36 k-points) and 70 s (bands at 202 k-points) on 16 vCPUs (AMD EPYC).", "Together these used 6.7 vCPU-hours."]}}